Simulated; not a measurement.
{"material": "amorphous Ge₅₀Se₂₅Te₂₅", "nominal_atomic_percent": {"Ge": 50.0, "Se": 25.0, "Te": 25.0}, "how_its_cells_were_made": "A learned potential (a NEP) cooled 6 melts of about 100 atoms (starting temperature 1200 K) at 0.7 K/ps, under 0.3 GPa, and another, PET-MAD, annealed them. VASP, in r²SCAN+rVV10 without spin, then relaxed each glass's atoms and volume at 0 K. The melts were cooled under a load, which was chosen to bring six trial glasses near their measured densities. So fast a quench leaves more disorder than a real glass has, and the composition may really crystallise or unmix.", "cell": "Number 3 of 6. One cell's values scatter about the glass's.", "atoms_in_the_cell": {"Ge": 50, "Se": 25, "Te": 25}, "structure": {"method": "A learned potential's quench, last relaxed in r²SCAN+rVV10 by our DFT code.", "cubic_cell_side_angstrom": 14.084, "positions_angstrom": {"Ge": [[12.05, 2.62, 7.89], [8.86, 0.11, 3.38], [13.69, 12.66, 3.41], [6.2, 7.88, 8.05], [0.04, 4.11, 12.89], [13.1, 6.68, 13.57], [8.35, 7.4, 2.76], [6.38, 3.6, 9.37], [6.68, 7.84, 11.3], [13.66, 5.98, 6.55], [11.59, 0.08, 2.21], [6.66, 5.6, 3.07], [4.63, 7.88, 0.88], [3.92, 11.39, 10.16], [3.14, 4.91, 13.63], [6.48, 0.46, 7.56], [8.84, 12.72, 14.04], [9.8, 10.07, 6.2], [12.31, 10.82, 11.99], [8.79, 3.17, 5.27], [2.75, 13.14, 0.02], [11.26, 11.34, 8.52], [10.31, 13.53, 7.37], [1.96, 3.53, 7.3], [8.35, 3.12, 7.87], [1.35, 2.85, 9.72], [2.25, 1.06, 3.58], [1.53, 6.69, 9.52], [10.44, 6.42, 1.84], [2.77, 5.3, 3.06], [7.8, 6.92, 6.48], [1.94, 11.54, 3.38], [6.41, 3.7, 1.42], [10.56, 9.18, 12.84], [5.52, 6.1, 9.79], [6.21, 0.77, 0.62], [8.39, 8.02, 13.14], [5.96, 11.11, 13.4], [10.08, 7.02, 7.51], [7.34, 0.79, 11.25], [3.14, 10.58, 7.0], [1.57, 1.47, 1.09], [4.32, 0.07, 6.37], [11.66, 2.3, 0.9], [5.52, 10.08, 6.96], [11.81, 6.95, 3.92], [13.5, 0.29, 11.79], [0.09, 10.65, 13.75], [13.54, 9.32, 6.54], [8.13, 8.7, 4.86]], "Se": [[4.87, 9.44, 11.82], [6.81, 4.95, 5.43], [13.97, 4.73, 9.9], [11.01, 12.3, 0.66], [6.12, 10.04, 4.66], [4.89, 1.68, 9.14], [11.52, 12.73, 10.81], [7.41, 8.87, 1.09], [10.97, 5.54, 5.67], [0.02, 6.57, 4.16], [14.0, 13.69, 1.09], [8.15, 11.46, 12.18], [13.93, 3.46, 6.16], [0.38, 0.36, 4.82], [11.35, 1.06, 5.99], [3.88, 3.51, 1.72], [3.4, 5.57, 10.76], [4.67, 6.98, 3.28], [7.09, 3.2, 11.63], [2.66, 9.48, 9.03], [8.53, 0.98, 13.58], [7.97, 8.74, 9.49], [7.11, 1.61, 4.2], [11.76, 8.52, 0.81], [13.24, 11.69, 7.11]], "Te": [[2.0, 2.1, 12.24], [3.05, 10.66, 1.17], [1.43, 12.16, 11.95], [9.8, 4.93, 9.14], [11.77, 9.6, 4.43], [1.86, 9.41, 5.03], [3.6, 2.52, 5.46], [9.97, 3.69, 2.37], [0.81, 8.31, 12.32], [13.85, 0.84, 9.1], [11.35, 7.09, 11.35], [1.79, 7.0, 0.99], [4.96, 13.53, 12.53], [2.58, 6.05, 7.01], [4.08, 13.13, 3.87], [9.51, 5.66, 13.41], [6.44, 11.94, 8.66], [11.78, 2.82, 12.36], [12.99, 9.14, 10.0], [2.42, 12.97, 7.74], [13.9, 3.55, 1.63], [5.75, 5.71, 13.68], [8.62, 12.51, 5.57], [7.14, 12.55, 1.94], [9.49, 1.16, 9.3]]}}, "density": {"method": "The volume that VASP's r²SCAN+rVV10 gave after the learned potential's quench.", "known_error": "It was about 4% under the measured density in 32 chalcogenide glasses and films.", "g_per_cm3": 5.23}, "thermal_conductivity": {"method": "Calculated by the harmonic theory of Allen and Feldman, in r²SCAN+rVV10 without spin, by our plane-wave PAW DFT code. That relaxed the cell's atoms again at its volume, to 0.003 eV/Å, and found its force constants by perturbation theory, at 300 eV and Γ. They were interpolated to 4×4×4 wavevectors. The long-ranged forces of the Born charges are left out in this cell, and the levels there are smeared by 0.05 eV. A mode's diffusivity sums its couplings to the others by the heat flux, and we gave that sum's delta function a Gaussian's standard deviation of 0.36 meV, which is four spacings of the lower half of the modes. The modes have Bose–Einstein statistics, and the structure is frozen at every temperature. Anharmonicity, the long free paths of sound waves, any electrons' heat and a film's interfaces are left out.", "known_error": "It usually reads low, and it failed its check on changes. For about 35 chalcogenide glasses and films at room temperature, it gave a median of about 0.75 of the measured value, and 0.6 to 1.15 for eight in ten. Most bulk selenides read about 0.7, as did Ge₂Sb₂Te₅, the best-measured film, while one laboratory's films and two Te-rich glasses mostly read high. It followed the changes among bulk Ge–Ga–Se glasses, but among like tellurides it did worse than assuming none. Other temperatures are unchecked, and many such glasses soften or crystallise below 600 K.", "at_300_k_w_per_m_k": 0.185, "along_x_y_and_z_at_300_k_w_per_m_k": [0.184, 0.195, 0.176], "by_temperature_w_per_m_k": {"100 K": 0.168, "150 K": 0.178, "200 K": 0.182, "250 K": 0.184, "300 K": 0.185, "400 K": 0.186, "500 K": 0.187, "600 K": 0.187}, "notes_on_the_results": {"cautions": ["Its response to a field was very uneven, or off by over 10% by the program's estimate, so it was run again without the field."]}}, "run_times": ["r²SCAN+rVV10 relaxation, perturbation theory with a field and Allen–Feldman sums in our DFT code (100 atoms): 993 s on 16 vCPUs (AMD EPYC).", "r²SCAN+rVV10 relaxation, perturbation theory and Allen–Feldman sums in our DFT code (100 atoms): 903 s on 16 vCPUs (AMD EPYC)."]}